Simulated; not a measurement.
{"formula": "Rb3FeS3", "space_group": "P2_1/c", "property": "magnetic ordering temperature, exchange couplings and magnons", "method": {"name": "r²SCAN linear response, with a classical Monte Carlo", "program": "The DFT code and UppASD 6.0.2"}, "notes": ["These values belong to the calculated collinear order, which may well not be the real one, and another order would have others.", "The spins are turned slightly, with all the electrons free to relax, and the energy is mapped on E = −Σ J e·e over pairs of unit vectors, so a positive J favours parallel spins.", "The model leaves out anisotropy, which can hold a collinear order against a small gain.", "The Curie–Weiss temperature is much rougher than an ordering temperature, and can have the wrong sign where couplings compete.", "A coupling's neighbours are the number of such pairs that an atom of its first site has, on average.", "With the same couplings, quantum spins S would have mean-field and Curie–Weiss temperatures (S + 1)/S times as large as these classical ones.", "An element's sites are numbered as they come in the structure.", "The remaining notes are on the crystal's structure and ground state.", "Without a U, the gap in r²SCAN+rVV10 of a compound with moments on an open d shell can be several times too narrow.", "r²SCAN+rVV10 can choose the wrong magnetic order, or give one to a crystal that really has none."], "caution": "Some of these results are doubtful; see the notes after them.", "values": {"neel_temperature_K": null, "mean_field_temperature_K": null, "curie_weiss_temperature_K": -606, "model_keeps_the_order": false, "magnon_bandwidth_meV": null, "mean_spins_with_what_they_induce_μB": {"Fe": 4.73}, "chief_couplings": [{"pair": "Fe–Fe", "distance_Å": 2.98, "neighbours": 1, "spins": "opposed", "J_meV": -148.6}, {"pair": "Fe–Fe", "distance_Å": 6.94, "neighbours": 2, "spins": "opposed", "J_meV": -0.6}, {"pair": "Fe–Fe", "distance_Å": 7.92, "neighbours": 1, "spins": "opposed", "J_meV": -2.2}, {"pair": "Fe–Fe", "distance_Å": 7.92, "neighbours": 2, "spins": "opposed", "J_meV": -0.6}]}, "structure": {"cell": {"a": 7.924, "b": 12.754, "c": 10.262, "beta": 127.07}, "sites": [["Rb", "4e", 0.1121, 0.1349, 0.4853], ["Rb", "4e", 0.1441, 0.0758, 0.8886], ["Rb", "4e", 0.3725, 0.6874, 0.578], ["Fe", "4e", 0.4379, 0.0557, 0.3491], ["S", "4e", 0.1509, 0.1602, 0.196], ["S", "4e", 0.3603, 0.6096, 0.883], ["S", "4e", 0.3815, 0.5531, 0.2553]], "relaxed_in": "r²SCAN+rVV10", "starting_structure": "a calculated one from the Materials Project"}, "ground_state": {"method": "r²SCAN+rVV10", "program": "dft", "energy_above_hull_meV_per_atom": 0, "magnetic_order": "antiferromagnetic"}, "notes_on_the_results": {"notes": ["In this calculation it is an insulator. The moments on S1 (0.27 μB) and S3 (0.29 μB) count as induced, and not as spins. Induced moments are by Hirshfeld's partitioning.", "All of one atom's couplings add up to: Fe +152 meV. In such a sum each counts as positive where it favours this order. The model fades them out between 7 and 14 Å, and each sum is of the faded ones, though the chief couplings are given whole. In the model, parallel spins lie 155 meV per spin above this order, with the structure held.", "Cooled in UppASD, the model ends in another collinear order, 0.11 meV per spin below this order. That gain is 0.1% of the cooled state's energy. In that state the Fe–Fe pairs at 6.94 Å that are opposed in this order have a mean cosine of +0.99, and the Fe–Fe pairs at 8.72 Å that are parallel in this order have a mean cosine of −0.99.", "In a classical Monte Carlo (UppASD) it is disordered even at a twenty-fifth of the 590 K of mean field, so no ordering temperature or magnons are given. Its couplings of over a twentieth of the strongest join the spins only into small groups.", "The response is on a k-mesh of 16 points, with a smearing of 0.05 eV.", "For Cr, Mn, Fe and Ni, r²SCAN's couplings are usually too strong (judging by Alaei et al., arXiv:2504.15764). Classical spins order too low, which partly hides that in the temperature."]}, "run_times": {"this_property": ["r²SCAN single point (56 atoms, 12 k-points, spin-polarised, light settings): 28 s on 16 vCPUs (AMD EPYC).", "r²SCAN single point with exchange couplings (56 atoms, 16 k-points, spin-polarised): 10 min on 60 vCPUs (Intel Xeon).", "UppASD, classical Heisenberg Monte Carlo temperature scan with the model's ground state and spin waves (8 spins and 196 couplings per cell, supercells of some thousands of spins): 89 s on 2 vCPUs (AMD EPYC).", "Together these used 10 vCPU-hours."]}}